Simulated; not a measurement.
{"formula": "C12H14Cl4N2Pt", "space_group": "P-1", "property": "refractive index and optical absorption", "method": {"name": "r²SCAN+rVV10 by independent particles, moved to HSE06's gap, without excitons, local fields, phonons or spin–orbit coupling", "program": "dft", "known_error": "In our tests on three crystals of molecules or rare-gas atoms the refractive index was 6 to 9% too high, partly because their relaxed cells are denser than the measured ones."}, "notes": ["If p, d or f levels of Pt form a band edge, spin–orbit coupling mixes them, which can brighten a weak or forbidden transition, though not one that parity forbids, and can shrink the spread between polarisations.", "If this gap lies between the filled and the empty d levels of Pt, excitations within that shell can absorb light far below it.", "The onsets rest on HSE06's gap, which is too narrow in such crystals, and leave out excitons, which lower a real edge and so take back much of that error, or reverse it. In our two tests, that gap lay 0.3 and 0.4 eV above the measured edge of absorption.", "The remaining notes are on the crystal's structure and ground state.", "In a crystal of molecules, the gap in r²SCAN+rVV10 was typically 35 to 45% narrower than by G₀W₀ in our tests.", "With spin–orbit coupling a gap in r²SCAN+rVV10 is usually too narrow, so it needn't be nearer the real one than the gap without."], "caution": "Some of these results are doubtful; see the notes after them.", "structure": {"cell": {"a": 6.965, "b": 7.363, "c": 8.014, "alpha": 96.44, "beta": 112.04, "gamma": 106.03}, "sites": [["N", "2i", 0.2624, 0.7641, 0.749], ["H", "2i", 0.0791, 0.5707, 0.1507], ["H", "2i", 0.1917, 0.9016, 0.5338], ["H", "2i", 0.2132, 0.2582, 0.58], ["H", "2i", 0.3237, 0.6152, 0.9547], ["H", "2i", 0.4288, 0.8384, 0.7941], ["H", "2i", 0.4437, 0.4735, 0.2919], ["H", "2i", 0.4528, 0.6777, 0.4336], ["Pt", "1a", 0, 0, 0], ["C", "2i", 0.026, 0.4614, 0.219], ["C", "2i", 0.1034, 0.2908, 0.46], ["C", "2i", 0.1205, 0.8008, 0.601], ["C", "2i", 0.1811, 0.4222, 0.3675], ["C", "2i", 0.1953, 0.6358, 0.8392], ["C", "2i", 0.4203, 0.5206, 0.4159], ["Cl", "2i", 0.2524, 0.2099, 0.9254], ["Cl", "2i", 0.2895, 0.9715, 0.2477]], "relaxed_in": "r²SCAN+rVV10", "starting_structure": "a measured one from the Crystallography Open Database"}, "values": {"refractive_index_at_long_wavelengths": 1.84, "electronic_permittivity": 3.39, "refractive_index_at_589_nm": 1.89, "refractive_index_at_589_nm_by_polarisation": {"at 43° from b": 1.64, "at 46° from c": 1.98, "at 38° from a": 2.01}, "birefringence_at_long_wavelengths": 0.336, "birefringence_at_589_nm": 0.366, "abbe_number": 25, "onset_of_direct_absorption_at_1_per_μm_eV": 3.44, "onset_above_band_gap_eV": 0.15, "onset_of_direct_absorption_at_10_per_μm_eV": 5.26, "direct_absorption_at_589_nm_per_μm": 0, "efficiency_of_an_ideal_solar_cell_0.5_μm_thick_by_direct_absorption_percent": 1.5}, "ground_state": {"method": "r²SCAN+rVV10", "program": "dft", "energy_above_hull_meV_per_atom": 154, "magnetic_order": "none"}, "notes_on_the_results": {"notes": ["Every transition is moved up by 1.10 eV, which makes the least direct gap 3.31 eV, as in HSE06. That is also its band gap, to within 0.02 eV.", "The transition across r²SCAN+rVV10's least direct gap, at Γ, is forbidden or nearly so: its Kane energy 2|p|²/m is under 0.01 eV. The first transition at that point whose mean Kane energy is 1 eV or more lies 2.35 eV higher.", "Some polarisation reaches 1 per μm at 3.38 eV, and at 3.78 eV all of them do, a spread of 0.41 eV. The first polarisation lies at 25° from b and the last at 41° from c, 79° apart.", "Up to 10 eV, the mean ε₂, smoothed by 0.1 eV, has peaks of 0.51 at 3.8 eV and 6.1 at 6.8 eV.", "Spin–orbit coupling, which is left out, narrows the least direct gap by 0.28 eV, and may move the onsets by as much."]}, "run_times": {"this_property": ["HSE06 single point with band energies (33 atoms, 36 k-points, bands at 7 k-points): 28 s on 16 vCPUs (AMD EPYC).", "r²SCAN+rVV10 single point with independent-particle optics (33 atoms, 48 k-points, 148 bands, k·p interpolation between the k-points): 23 s on 16 vCPUs (AMD EPYC).", "r²SCAN+rVV10 single point with independent-particle optics (33 atoms, 48 k-points, 1 k-point for the optics, 49 empty bands): 15 s on 16 vCPUs (AMD EPYC).", "Together these used 18 vCPU-minutes."]}}